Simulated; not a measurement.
{"formula": "CaLa5Se8", "space_group": "I-4", "property": "plasma frequency and Fermi velocity", "method": {"name": "r²SCAN+rVV10", "program": "The DFT code and BoltzTraP2 26.3.1", "known_error": "In our tests on 28 metals, its plasma frequencies missed the measured ones by 13% in the median and were mostly too high, most of all in the magnets Fe and FeSn, at 1.7 and 2.6 times the measured."}, "notes": ["BoltzTraP2 interpolated the bands from 87 irreducible k-points. The sums over the Fermi surface are at 300 K, without spin–orbit coupling. The plasma frequency is Drude's, unscreened. All electrons are taken to have one mean free path λ, which isn't calculated. Correlations that make electrons heavier are left out."], "values": {"plasma_frequency_eV": 1.43, "rms_fermi_velocity_1e5_m_per_s": 1.85, "resistivity_times_mean_free_path_1e-16_ohm_m2": 46.6, "lowest_plasma_frequency_eV": 1.4, "highest_plasma_frequency_eV": 1.48, "resistivity_times_mean_free_path_along_best_axis_1e-16_ohm_m2": 44.7, "resistivity_times_mean_free_path_along_worst_axis_1e-16_ohm_m2": 47.6}, "structure": {"cell": {"a": 9.025, "c": 9.063}, "sites": [["Ca", "2a", 0, 0, 0], ["La", "2c", 0, 0.5, 0.25], ["La", "8g", 0.1273, 0.2493, 0.6292], ["Se", "8g", 0.0709, 0.3207, 0.9528], ["Se", "8g", 0.0764, 0.1759, 0.3051]], "relaxed_in": "r²SCAN+rVV10", "starting_structure": "a calculated one from the Alexandria database"}, "ground_state": {"method": "r²SCAN+rVV10", "program": "dft", "energy_above_hull_meV_per_atom": 7, "magnetic_order": "none"}, "notes_on_the_results": {"notes": ["The plasma frequency is 1.40 eV in the ab plane and 1.48 along c, with a root mean square of 1.43. On their own k-mesh, these sums have 0.60 states per eV and atom at the Fermi level.", "The resistivity times λ is 47.6 × 10⁻¹⁶ Ω m² in the ab plane and 44.7 along c, with a harmonic mean of 46.6.", "The remaining notes are on the crystal's structure and ground state.", "The ground state's Fermi level lies about 0.4 eV above a gap of about 2.0 eV, with 1 electron between them for every 14 atoms."]}, "run_times": {"this_property": ["r²SCAN+rVV10 single point with band energies, 3 runs (14 atoms, 108 k-points): from 14 s (bands at 32 k-points) to 87 s (bands at 320 k-points) on 16 vCPUs (AMD EPYC), summing to 2.2 min.", "BoltzTraP2, band interpolation and Boltzmann transport, 2 runs (14 atoms, 5 bands): 4 s (32 irreducible k-points) and 4 s (87 irreducible k-points) on 4 vCPUs (AMD EPYC).", "Together these used 36 vCPU-minutes."]}}